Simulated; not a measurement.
{"formula": "NpOBr2", "space_group": "Cm", "property": "Bader charges", "method": {"name": "r²SCAN+rVV10, with Bader's analysis of the density", "program": "our DFT code", "known_error": "In our tests on over 100 crystals, our DFT code's and VASP's mean charges of an element differed by 0.01 e in the median, and by about 0.3 e at most, in perchlorates, where our DFT code's match a calculation with all the electrons."}, "notes": ["A Bader charge is not an oxidation state: in a salt it's usually smaller, and in an alloy it also counts how the atoms share the space.", "Our own script averages the atoms' charges, and gives any maximum of the density on a bond between two like atoms of a non-metal or metalloid to those atoms.", "The values leave out spin–orbit coupling.", "The remaining notes are on the crystal's structure and ground state.", "A partly filled 5f shell has several states in r²SCAN, and a calculation can end in one that is up to 0.1 eV per atom above the lowest, with another gap and another ranking of the magnetic orders.", "The ground state's moments on neptunium are the spins alone, without the orbital moments that spin–orbit coupling brings. The real moments on neptunium, and their order, may be quite different, or they may vanish.", "r²SCAN puts the filled 5f levels of neptunium too high and the empty ones too low, so the real gap may be much wider than r²SCAN's, as it was by 1.5 to 2 eV in our tests of three dioxides.", "With spin–orbit coupling a gap in r²SCAN+rVV10 is usually too narrow, so it needn't be nearer the real one than the gap without.", "r²SCAN+rVV10 can choose the wrong magnetic order, or give one to a crystal that really has none."], "caution": "The crystal's structure or ground state is in some doubt; see the notes after the results.", "structure": {"cell": {"a": 6.604, "b": 3.942, "c": 7.579, "beta": 107.23}, "sites": [["Np", "2a", 0, 0, 0], ["O", "2a", 0.3177, 0, 1], ["Br", "2a", 0.5598, 0, 0.7148], ["Br", "2a", 0.7537, 0, 0.285]], "relaxed_in": "r²SCAN+rVV10", "starting_structure": "a calculated one from the Alexandria database"}, "values": {"mean_charges_e": {"Np": 2.34, "O": -1.2, "Br": -0.57}, "mean_basin_volumes_Å3": {"Np": 17.3, "O": 11.2, "Br": 32.8}}, "ground_state": {"method": "r²SCAN+rVV10", "program": "our DFT code", "energy_above_hull_meV_per_atom": 0, "magnetic_order": "antiferromagnetic"}, "notes_on_the_results": {"notes": ["The remaining notes are on the crystal's structure and ground state.", "Against the structure on which the magnetic orders were first compared, the lowest one's relaxation strains the crystal by up to 3.5% and shifts atoms by up to 0.09 Å."]}, "run_times": {"this_property": ["Our DFT code, r²SCAN+rVV10 single point with Bader charges (8 atoms, 200 k-points, spin-polarised): 34 s on 16 vCPUs (Intel Xeon)."]}}